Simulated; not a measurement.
{"formula": "Ti2Fe2CoRhGa2", "space_group": "P-4m2", "property": "orbital make-up of the electronic states", "method": {"name": "r²SCAN, with Löwdin's projections of the states", "program": "our DFT code", "known_error": "In our tests on 61 crystals, our DFT code and VASP agreed within 0.05 eV on a centre and 1 point on a share nine times in ten, but another choice of orbitals often changes a share by 10 to 60% of itself, and typically moves a centre by 0.1 eV, or by 0.3 for an early metal's d and 0.7 for a metal's p."}, "notes": ["Our DFT code projects the states on free atoms' orbitals, made orthogonal by Löwdin's method, and our own script averages over energy, so counts and shares are approximate.", "A shell's centre is the mean energy of the middle 80% of its filled states, over all its element's atoms, and its marks are the means around their 10% and 90% points. Its count includes its share of the bonds, so a formally empty shell has one too.", "Energies are from the Fermi level, and states are counted down to −12 eV, or −17 for Ti 3d, Ga 4s and Ga 4p. A shell may have gaps between its marks, so its centre is a mean and needn't be a level. Weight in a distant band can pull a mark far out, and the centre too.", "Densities of states are of both spins, and are converged to about 5%, except beside narrow peaks and in dips. Those at the Fermi level are averaged over about 0.1 eV, so beside a steep edge they take in its tail.", "The rest of the states lies in shells that aren't named, such as most elements' outer s, or in no orbital, as between the atoms. Most metals' empty p shells aren't projected on, so their neighbours' counts and shares take in part of that weight.", "The remaining notes are on the crystal's structure and ground state.", "r²SCAN puts the magnetic metals Cr, Fe and Co too low in energy beside many of their compounds, so one that has been made can seem unstable, most of all where that element is among its competing phases."], "caution": "The crystal's structure or ground state is in some doubt; see the notes after the results.", "values": {"filled_shells": {"Ti 3d": {"electrons_per_atom": 2.9, "centre_eV": -2.65, "lower_mark_eV": -5.4, "upper_mark_eV": -1.1}, "Fe 3d": {"electrons_per_atom": 7.0, "centre_eV": -1.75, "lower_mark_eV": -3.6, "upper_mark_eV": -0.9}, "Co 3d": {"electrons_per_atom": 7.9, "centre_eV": -2.3, "lower_mark_eV": -3.6, "upper_mark_eV": -1.2}, "Rh 4d": {"electrons_per_atom": 8.3, "centre_eV": -3.67, "lower_mark_eV": -5.3, "upper_mark_eV": -1.8}, "Ga 4s": {"electrons_per_atom": 1.2, "centre_eV": -7.87, "lower_mark_eV": -9.3, "upper_mark_eV": -3.4}, "Ga 4p": {"electrons_per_atom": 2.6, "centre_eV": -3.84, "lower_mark_eV": -5.9, "upper_mark_eV": -1.5}}, "states_at_the_fermi_level_per_eV_per_atom": 0.057, "mean_states_per_eV_per_atom_in_ranges_from_the_fermi_level": {"−1.5 to 0 eV": 0.95, "−0.3 to 0 eV": 0.04, "0 to 0.3 eV": 0.44, "0 to 1.5 eV": 0.77}, "shares_at_the_fermi_level_percent": {"Fe 3d": 42, "Co 3d": 33, "Ti 3d": 16, "Ga 4p": 3, "Rh 4d": 2, "the rest": 3}, "states_at_the_fermi_level_per_eV_per_atom_of_its_element": {"Ti 3d": 0.036, "Fe 3d": 0.095, "Co 3d": 0.15, "Rh 4d": 0.011, "Ga 4s": 0.0, "Ga 4p": 0.008}}, "structure": {"cell": {"a": 4.134, "c": 5.857}, "sites": [["Ti", "2g", 0, 0.5, 0.2442], ["Fe", "1a", 0, 0, 0], ["Fe", "1c", 0.5, 0.5, 0.5], ["Co", "1b", 0.5, 0.5, 0], ["Rh", "1d", 0, 0, 0.5], ["Ga", "2g", 0, 0.5, 0.7574]], "relaxed_in": "r²SCAN", "starting_structure": "a calculated one from the Open Quantum Materials Database"}, "ground_state": {"method": "r²SCAN", "program": "our DFT code", "energy_above_hull_meV_per_atom": 44, "magnetic_order": "antiferromagnetic"}, "notes_on_the_results": {"notes": ["Within 1.5 eV of the Fermi level the density of states, per eV and atom and averaged over about 0.1 eV, is highest (2.16) at −1.40 eV. It stays above half of that from −2.78 to −0.83 eV, which reaches beyond those 1.5 eV. Within 1.5 eV of the Fermi level it is lowest (0.034) at −0.10 eV.", "The remaining notes are on the crystal's structure and ground state.", "DFT often gives a metal weak moments that the real one lacks, so this one's may not be real."]}, "run_times": {"this_property": ["Our DFT code, r²SCAN single point with density of states, 2 runs (16 atoms, 324 k-points, 1,600-point k-mesh for the density of states, spin-polarised): 3.0 min each on 16 vCPUs (AMD EPYC)."]}}